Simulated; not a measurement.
{"formula": "As2Se3", "space_group": "C2/m", "property": "Bader charges", "method": {"name": "r²SCAN+rVV10, with Bader's analysis of the density", "program": "our DFT code", "known_error": "In our tests on over 100 crystals, our DFT code's and VASP's mean charges of an element differed by 0.01 e in the median, and by about 0.3 e at most, in perchlorates, where our DFT code's match a calculation with all the electrons."}, "notes": ["Sites are numbered by element in the order of the structure's list, and are given only where an element's atoms differ by 0.05 e or more.", "A Bader charge is not an oxidation state: in a salt it's usually smaller, and in an alloy it also counts how the atoms share the space.", "Our own script averages the atoms' charges, and gives any maximum of the density on a bond between two like atoms of a non-metal or metalloid to those atoms.", "The remaining notes are on the crystal's structure and ground state.", "The measured crystal that matches it was made under high pressure, and may be only metastable at normal pressure.", "A real form can lie above another if it is made at high pressure or temperature. DFT can also misrank two forms, as r²SCAN puts rutile above anatase, and hcp Co above bcc."], "caution": "The crystal's structure or ground state is in some doubt; see the notes after the results.", "values": {"mean_charges_e": {"As": 0.59, "Se": -0.39}, "charges_of_unlike_sites_e": {"As1": 0.53, "As2": 0.65}, "mean_basin_volumes_Å3": {"As": 18.6, "Se": 27.9}}, "structure": {"cell": {"a": 13.679, "b": 3.734, "c": 9.502, "beta": 94.74}, "sites": [["As", "4i", 0.1154, 0, 0.4328], ["As", "4i", 0.2955, 0, 0.8623], ["Se", "4i", 0.1309, 0, 0.9661], ["Se", "4i", 0.2728, 0, 0.3346], ["Se", "4i", 0.4665, 0, 0.7111]], "relaxed_in": "r²SCAN+rVV10", "starting_structure": "a measured one from the Crystallography Open Database"}, "ground_state": {"method": "r²SCAN+rVV10", "program": "our DFT code", "energy_above_hull_meV_per_atom": 14, "magnetic_order": "none"}, "notes_on_the_results": {"notes": ["The remaining notes are on the crystal's structure and ground state.", "The crystal lies 14 meV per atom above another structure of this formula, a measured one (COD 9011471) in space group P2_1/c, whose strongest bonds, judged by their lengths, form layers.", "At its size, the gap in r²SCAN+rVV10 is typically 20 to 40% too narrow, by our tests, and can be under half the real one."]}, "run_times": {"this_property": ["Our DFT code, r²SCAN+rVV10 single point with Bader charges (10 atoms, 160 k-points): 6 s on 16 vCPUs (AMD EPYC)."]}}